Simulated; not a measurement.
{"formula": "RaLaBr5", "space_group": "C2/c", "property": "electric field gradients and quadrupole couplings", "method": {"name": "r²SCAN+rVV10", "program": "dft", "known_error": "In our tests on 74 crystals, 83 quadrupole couplings of various elements lay typically 10% from the measured ones, and within 25% four times in five, though small ones can be far off."}, "notes": ["The gradients are for atoms at rest. Vzz is the tensor's principal value of largest size. A coupling is the size of eQVzz/h, for the isotope's tabulated quadrupole moment Q (Stone, IAEA, INDC(NDS)-0833, 2021). A site's number counts its element's sites in the structure's order.", "We haven't compared a gradient at Ra with measurement, so the known error doesn't cover it.", "The values leave out spin–orbit coupling.", "The remaining notes are on the crystal's structure and ground state.", "Rough estimates, from structures that learned potentials relaxed, put some other structures of this formula higher, and DFT didn't calculate them.", "Nearly all the compounds of Ra from which the hull is built are copies of like elements' compounds, so a missing competing phase is likelier than usual.", "The gap of a halide in r²SCAN+rVV10 is typically 25 to 35% too narrow, by our tests.", "With spin–orbit coupling a gap in r²SCAN+rVV10 is usually too narrow, so it needn't be nearer the real one than the gap without."], "caution": "Some of these results are doubtful; see the notes after them.", "values": {"sites": {"Ra": {"Vzz_1e21_V_per_m2": 8.56, "asymmetry": 0.23}, "La": {"Vzz_1e21_V_per_m2": 6.82, "asymmetry": 0.66, "isotope": "139La", "quadrupole_coupling_size_MHz": 34.0, "highest_NQR_line_MHz": 6.95}, "Br1": {"Vzz_1e21_V_per_m2": 11.4, "asymmetry": 0.78, "Vzz_axis": "along a", "isotope": "79Br", "quadrupole_coupling_size_MHz": 84.9, "highest_NQR_line_MHz": 46.6}, "Br2": {"Vzz_1e21_V_per_m2": 4.48, "asymmetry": 0.98, "isotope": "79Br", "quadrupole_coupling_size_MHz": 33.5, "highest_NQR_line_MHz": 19.2}, "Br3": {"Vzz_1e21_V_per_m2": -10.8, "asymmetry": 0.5, "Vzz_axis": "at 78° to its shortest bond (to La)", "isotope": "79Br", "quadrupole_coupling_size_MHz": 80.3, "highest_NQR_line_MHz": 41.7}}}, "structure": {"cell": {"a": 5.954, "b": 20.851, "c": 7.363, "beta": 92.87}, "sites": [["Ra", "4e", 0, 0.1728, 0.25], ["La", "4e", 0, 0.4216, 0.25], ["Br", "4e", 0, 0.8694, 0.25], ["Br", "8f", 0.0069, 0.3085, 0.9927], ["Br", "8f", 0.2489, 0.4664, 0.6007]], "relaxed_in": "r²SCAN+rVV10", "starting_structure": "a guess, made by putting other elements into another crystal's structure, with its cell estimated from like compounds, by learned potentials and a fit to DFT's volumes"}, "ground_state": {"method": "r²SCAN+rVV10", "program": "dft", "energy_above_hull_meV_per_atom": 1, "magnetic_order": "none"}, "notes_on_the_results": {"notes": ["By Löwdin's projections, Br1's p orbital along the axis of Vzz holds 1.74 electrons, and the two across it 1.85 each on average; Br2's p orbital along the axis of Vzz holds 1.77 electrons, and the two across it 1.82 each on average; Br3's p orbital along the axis of Vzz holds 1.87 electrons, and the two across it 1.76 each on average. These counts move charge from anions to cations, so they compare only between sites with like neighbours, and to about 0.03 electron. In our tests an imbalance of under 0.2 electron followed the gradient poorly.", "Where the asymmetry is near 1, Vzz's sign and axis say little."]}, "run_times": {"this_property": ["r²SCAN+rVV10 single point with electric field gradients (14 atoms, 80 k-points): 11 s on 16 vCPUs (AMD EPYC).", "r²SCAN+rVV10 single point (14 atoms, 80 k-points): 14 s on 16 vCPUs (AMD EPYC).", "Together these used 6.7 vCPU-minutes."]}}